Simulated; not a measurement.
{"title": "V dissolved in RhAl", "series": ["Guests in RhAl, on the Al site", "Guests in RhAl, on the Rh site", "V in intermetallic compounds, on a host atom's site"], "method": "Plane-wave PAW DFT in our DFT code, in a neutral periodic cell of the ideal crystal, of fixed size, at 0 K, with no zero-point energy or spin–orbit coupling. The learned potential PET-OMat-S 1.0 proposed starting structures, and gives none of the values. r²SCAN relaxed them with quicker settings: a 2×2×2 k-mesh, a smearing of 0.2 eV, coarser grids, larger cores for a host's late metals, and plane waves that fade out around 390 eV. r²SCAN's energies are single points at those structures, on a 8×8×8 mesh (interpolated from a coarser one) with that cutoff at 450 eV and a search for lower electronic and magnetic states, and are extrapolated from a smearing of 0.1 eV to none. PBEsol, RPBE and optB86b-vdW gave single points on the coarse mesh, with spin only where r²SCAN has moments and with those structures stretched to each one's own lattice, and take r²SCAN's correction for the mesh.", "definitions": "A solution energy is that of putting one guest atom in the crystal, and is positive where that costs energy. The guest comes from body-centred cubic V. A removed host atom goes to a reservoir at either of two limits. Each is where the host meets that pure element (face-centred cubic Rh; face-centred cubic Al) or, if that comes first, where the other element's vacancies cost nothing. Each method has its own limits, which are named as in r²SCAN. These are outer bounds, which ignore antisites, the host's other compounds and any that the guest would form. A relaxation volume is by how much the defect would swell a free crystal, from the cell's pressure. The strain energy is roughly what that swelling would take off the solution energy, and hasn't been taken off. A route's highest saddle includes the making of any vacancy, and so is its activation energy in equilibrium, along its easiest direction. Routes and sites that aren't listed aren't compared, and may be lower.", "known_errors": "These solution energies haven't been checked against measurements. In compounds, activation energies were on average 51% off the measured ones, and 9 of 10 were too high. That misses our mark for the values. In tests, a final mesh 1.6 times as dense moved 9 solution energies by 0.03 eV on average (0.9% of their size, and 0.06 eV at most). Cells of twice the size moved 15 solution energies by 0.05 eV on average (1.4% of their size, and 0.19 eV at most). VASP in our DFT code's place moved 9 solution energies by 0.01 eV on average (0.3% of their size, and 0.03 eV at most).", "doubts": ["Some of these results are doubtful; see the notes after them."], "host": {"name": "RhAl", "structure": "CsCl type", "space_group": "Pm-3m (221)", "r²SCAN lattice constants, Å": [2.979, 2.979, 2.979], "r²SCAN bulk modulus, GPa": 213, "supercell": "108 sites, at least 12.64 Å from their images", "formation energy, eV per atom": {"r²SCAN": -1.16, "PBEsol": -1.09, "RPBE": -1.06, "optB86b-vdW": -1.07}, "r²SCAN mean Bader charges, e": {"Rh": -2.15, "Al": 2.15}, "r²SCAN chemical potentials, in eV from the pure elements'": {"Rh-rich (where Al vacancies cost nothing)": {"Rh": -0.2, "Al": -2.13}, "Al-rich (where Rh vacancies cost nothing)": {"Rh": -1.98, "Al": -0.34}}}, "sites": {"on the Rh site": {"solution energy, eV": {"against pure Rh": {"r²SCAN": 1.83, "PBEsol": 2.23, "RPBE": 2.0, "optB86b-vdW": 2.15}, "Rh-rich (where Al vacancies cost nothing)": {"r²SCAN": 1.62, "PBEsol": 2.23, "RPBE": 1.76, "optB86b-vdW": 2.04}, "Al-rich (where Rh vacancies cost nothing)": {"r²SCAN": -0.16, "PBEsol": 0.29, "RPBE": 0.18, "optB86b-vdW": 0.3}}, "agreement": "r²SCAN, PBEsol, RPBE and optB86b-vdW put its value against pure Rh from 1.83 to 2.23 eV, a spread of 22% of r²SCAN's value.", "in r²SCAN": {"guest's nearest atoms' distances, Å": {"Al": [2.61, 2.61, 2.61, 2.61, 2.61, 2.61, 2.61, 2.61], "Rh": [2.97, 2.97, 2.97, 2.97, 2.97, 2.97]}, "guest's Bader charge, e": 0.32, "guest's Bader volume, Å³": 12.7, "guest's moment, μB": 2.21, "relaxation volume, Å³": 2.8, "those distances in the perfect crystal, Å": {"Al": [2.58, 2.58, 2.58, 2.58, 2.58, 2.58, 2.58, 2.58], "Rh": [2.98, 2.98, 2.98, 2.98, 2.98, 2.98]}, "guest's distance from the site, Å": 0.0, "largest move of a host atom, Å": 0.03, "strain energy of the fixed cell, eV": 0.0, "atoms around the guest (x y z from it, Å)": "Al -1.51 -1.51 1.51; Al -1.51 -1.51 -1.51; Al 1.51 -1.51 -1.51; Al 1.51 -1.51 1.51; Al -1.51 1.51 -1.51; Al -1.51 1.51 1.51; Al 1.51 1.51 1.51; Al 1.51 1.51 -1.51; Rh 0.00 -2.97 0.00; Rh -2.97 0.00 0.00; Rh 0.00 0.00 -2.97; Rh 2.97 0.00 0.00; Rh 0.00 0.00 2.97; Rh 0.00 2.97 0.00"}}, "on the Al site": {"solution energy, eV": {"against pure Al": {"r²SCAN": 1.68, "PBEsol": 2.0, "RPBE": 1.8, "optB86b-vdW": 1.91}, "Rh-rich (where Al vacancies cost nothing)": {"r²SCAN": -0.45, "PBEsol": -0.17, "RPBE": -0.1, "optB86b-vdW": -0.11}, "Al-rich (where Rh vacancies cost nothing)": {"r²SCAN": 1.34, "PBEsol": 1.77, "RPBE": 1.49, "optB86b-vdW": 1.62}}, "agreement": "r²SCAN, PBEsol, RPBE and optB86b-vdW put its value against pure Al from 1.68 to 2.00 eV, a spread of 19% of r²SCAN's value.", "in r²SCAN": {"guest's nearest atoms' distances, Å": {"Rh": [2.62, 2.62, 2.62, 2.62, 2.62, 2.62, 2.62, 2.62], "Al": [2.95, 2.96, 2.96, 2.96, 2.96, 2.96]}, "guest's Bader charge, e": 1.12, "guest's Bader volume, Å³": 9.6, "guest's moment, μB": 1.82, "relaxation volume, Å³": 2.2, "those distances in the perfect crystal, Å": {"Rh": [2.58, 2.58, 2.58, 2.58, 2.58, 2.58, 2.58, 2.58], "Al": [2.98, 2.98, 2.98, 2.98, 2.98, 2.98]}, "guest's distance from the site, Å": 0.0, "largest move of a host atom, Å": 0.04, "strain energy of the fixed cell, eV": 0.0, "atoms around the guest (x y z from it, Å)": "Rh -1.51 1.51 -1.51; Rh -1.51 -1.51 -1.51; Rh -1.51 -1.51 1.51; Rh -1.51 1.51 1.51; Rh 1.51 1.51 -1.51; Rh 1.51 -1.51 -1.51; Rh 1.51 1.51 1.51; Rh 1.51 -1.51 1.51; Al 0.00 0.00 -2.95; Al 0.00 0.00 2.96; Al -2.96 0.00 0.00; Al 0.00 -2.96 0.00; Al 0.00 2.96 0.00; Al 2.96 0.00 0.00"}}}, "compared": {"Rh-rich (where Al vacancies cost nothing)": {"lowest of these sites": {"r²SCAN": "Al site", "PBEsol": "Al site", "RPBE": "Al site", "optB86b-vdW": "Al site"}, "each route's highest saddle over the guest on its lowest site, or in a pair with a vacancy where that lies lower, eV": {"by Rh vacancies": {"r²SCAN": 7.4, "PBEsol": 7.85, "RPBE": 6.61, "optB86b-vdW": 7.22}, "by Al vacancies": {"r²SCAN": 2.81, "PBEsol": 2.9, "RPBE": 2.56, "optB86b-vdW": 2.72}}, "such a pair's depth under the lowest site, with its vacancy paid for and with no clusters, eV": {"on Al sites": {"r²SCAN": 0.0, "PBEsol": 0.02, "RPBE": 0.01, "optB86b-vdW": 0.03}}, "lowest of these routes": {"r²SCAN": "by Al vacancies", "PBEsol": "by Al vacancies", "RPBE": "by Al vacancies", "optB86b-vdW": "by Al vacancies"}}, "Al-rich (where Rh vacancies cost nothing)": {"lowest of these sites": {"r²SCAN": "Rh site", "PBEsol": "Rh site", "RPBE": "Rh site", "optB86b-vdW": "Rh site"}, "each route's highest saddle over the guest on its lowest site, or in a pair with a vacancy where that lies lower, eV": {"by Rh vacancies": {"r²SCAN": 3.63, "PBEsol": 3.57, "RPBE": 3.22, "optB86b-vdW": 3.38}, "by Al vacancies": {"r²SCAN": 6.17, "PBEsol": 6.36, "RPBE": 5.52, "optB86b-vdW": 5.8}}, "such a pair's depth under the lowest site, with its vacancy paid for and with no clusters, eV": {"on Rh sites": {"r²SCAN": 0.08, "PBEsol": 0.07, "RPBE": 0.07, "optB86b-vdW": 0.07}}, "lowest of these routes": {"r²SCAN": "by Rh vacancies", "PBEsol": "by Rh vacancies", "RPBE": "by Rh vacancies", "optB86b-vdW": "by Rh vacancies"}}}, "notes_on_the_results": {"doubts": ["The route by Rh vacancies has doubts, which its own record lists."]}, "run_times": ["r²SCAN relaxation of the perfect supercell, in our DFT code (108 atoms): 87 s on 16 vCPUs (AMD EPYC).", "r²SCAN single points at the full cutoff, on the fine mesh with a search for lower electronic states, and on the coarse mesh, in our DFT code, 3 runs (108 atoms): 31 to 47 s each on one H100.", "single points in PBEsol, RPBE, optB86b-vdW, in our DFT code, 3 runs (108 atoms): 11 to 33 s each on one H100.", "relaxations of a reference crystal or molecule in each functional, in our DFT code, 8 runs (1 to 2 atoms): 5 to 16 s each on 8 vCPUs (AMD EPYC).", "a search for single sites' forms with the learned potential PET-OMat-S 1.0, which only proposes structures, 2 runs (108 atoms): 40 to 42 s each on 4 vCPUs (AMD EPYC).", "r²SCAN relaxations of one site, in our DFT code, 2 runs (108 atoms): 139 to 262 s each on 8 vCPUs (AMD EPYC 9755)."]}